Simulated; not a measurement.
{"formula": "Ni3Rh4Ir2", "space_group": "C2/m", "property": "orbital make-up of the electronic states", "method": {"name": "r²SCAN, with Löwdin's projections of the states", "program": "our DFT code", "known_error": "In our tests on 61 crystals, our DFT code and VASP agreed within 0.05 eV on a centre and 1 point on a share nine times in ten, but another choice of orbitals often changes a share by 10 to 60% of itself, and typically moves a centre by 0.1 eV, or by 0.3 for an early metal's d and 0.7 for a metal's p."}, "notes": ["Our DFT code projects the states on free atoms' orbitals, made orthogonal by Löwdin's method, and our own script averages over energy, so counts and shares are approximate.", "A shell's centre is the mean energy of the middle 80% of its filled states, over all its element's atoms, and its marks are the means around their 10% and 90% points. Its count includes its share of the bonds, so a formally empty shell has one too.", "Energies are from the Fermi level, and states are counted down to −12 eV. A shell may have gaps between its marks, so its centre is a mean and needn't be a level. Weight in a distant band can pull a mark far out, and the centre too.", "Densities of states are of both spins, and are converged to about 5%, except beside narrow peaks and in dips. Those at the Fermi level are averaged over about 0.1 eV, so beside a steep edge they take in its tail.", "The rest of the states lies in shells that aren't named, such as most elements' outer s, or in no orbital, as between the atoms. Most metals' empty p shells aren't projected on, so their neighbours' counts and shares take in part of that weight.", "These states are calculated without spin–orbit coupling, which would split Ir 5d.", "The remaining notes are on the crystal's structure and ground state.", "r²SCAN can give a metal moments that are too large, or that the real one lacks, and can choose the wrong order."], "values": {"filled_shells": {"Ni 3d": {"electrons_per_atom": 8.7, "centre_eV": -2.17, "lower_mark_eV": -4.3, "upper_mark_eV": -0.6}, "Rh 4d": {"electrons_per_atom": 8.2, "centre_eV": -3.2, "lower_mark_eV": -5.7, "upper_mark_eV": -0.7}, "Ir 5d": {"electrons_per_atom": 7.9, "centre_eV": -3.71, "lower_mark_eV": -6.1, "upper_mark_eV": -0.8}}, "states_at_the_fermi_level_per_eV_per_atom": 1.19, "mean_states_per_eV_per_atom_in_ranges_from_the_fermi_level": {"−1.5 to 0 eV": 1.44, "−0.3 to 0 eV": 1.08, "0 to 0.3 eV": 1.24, "0 to 1.5 eV": 0.91}, "shares_at_the_fermi_level_percent": {"Rh 4d": 39, "Ni 3d": 34, "Ir 5d": 22, "the rest": 5}, "states_at_the_fermi_level_per_eV_per_atom_of_its_element": {"Ni 3d": 1.22, "Rh 4d": 1.03, "Ir 5d": 1.17}}, "structure": {"cell": {"a": 8.376, "b": 3.715, "c": 7.908, "beta": 108.89}, "sites": [["Ni", "2a", 0, 0, 0], ["Ni", "4i", 0.3324, 0, 0.4439], ["Rh", "4i", 0.0023, 0, 0.3401], ["Rh", "4i", 0.3355, 0, 0.7766], ["Ir", "4i", 0.3332, 0, 0.1121]], "relaxed_in": "r²SCAN", "starting_structure": "a calculated one from the Alexandria database"}, "ground_state": {"method": "r²SCAN", "program": "our DFT code", "energy_above_hull_meV_per_atom": 36, "magnetic_order": "ferromagnetic"}, "notes_on_the_results": {"notes": ["Within 1.5 eV of the Fermi level the density of states, per eV and atom and averaged over about 0.1 eV, is highest (1.76) at −1.15 eV. Within 1.5 eV of the Fermi level it is lowest (0.34) at the upper end of that range."]}, "run_times": {"this_property": ["Our DFT code, r²SCAN single point with density of states (9 atoms, 11×11×11 k-mesh, 20×20×20 k-mesh for the density of states, spin-polarised): 4.6 min on 16 vCPUs (AMD EPYC)."]}}